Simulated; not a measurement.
{"formula": "Tl2InPaS5", "space_group": "Cmc2_1", "property": "orbital make-up of the electronic states", "method": {"name": "r²SCAN+rVV10, with Löwdin's projections of the states", "program": "our DFT code", "known_error": "In our tests on 61 crystals, our DFT code and VASP agreed within 0.05 eV on a centre and 1 point on a share nine times in ten, but another choice of orbitals often changes a share by 10 to 60% of itself, and typically moves a centre by 0.1 eV, or by 0.3 for an early metal's d and 0.7 for a metal's p."}, "notes": ["Our DFT code projects the states on free atoms' orbitals, made orthogonal by Löwdin's method, and our own script averages over energy, so counts and shares are approximate.", "A shell's centre is the mean energy of the middle 80% of its filled states, over all its element's atoms, and its marks are the means around their 10% and 90% points. Its count includes its share of the bonds, so a formally empty shell has one too.", "Energies are from the valence-band top, and states are counted down to −12 eV, or −17 for Tl 6s, Tl 6p, In 5s, In 5p, Pa 6d and S 3p. A shell may have gaps between its marks, so its centre is a mean and needn't be a level. Weight in a distant band can pull a mark far out, and the centre too.", "In reality the 5f states of Pa are much changed by spin–orbit coupling and by correlation, which are left out, so their figures are only a rough guide.", "The shares of the highest filled and the lowest empty state are means over any states that are degenerate with them. Those within 0.3 eV can differ, since a flatter band nearby can outweigh that state.", "The rest of the states lies in shells that aren't named, such as most elements' outer s, or in no orbital, as between the atoms. Most metals' empty p shells aren't projected on, so their neighbours' counts and shares take in part of that weight.", "The d shell of Pa is wide enough to take in part of the neighbours' states, so its weight in the filled states can be too high.", "These states are calculated without spin–orbit coupling, which would split In 5p and Tl 6p.", "The remaining notes are on the crystal's structure and ground state.", "Few compounds of Pa have been made, so a missing competing phase is likelier than usual.", "Without spin–orbit coupling, a narrow gap in r²SCAN+rVV10 of a compound of Sb, Te, Hg or Tl can be too wide as well as too narrow.", "With spin–orbit coupling a gap in r²SCAN+rVV10 is usually too narrow, so it needn't be nearer the real one than the gap without."], "caution": "The crystal's structure or ground state is in some doubt; see the notes after the results.", "structure": {"cell": {"a": 4.014, "b": 17.386, "c": 13.77}, "sites": [["Tl", "4a", 0, 0.1057, 0], ["Tl", "4a", 0, 0.134, 0.4036], ["In", "4a", 0, 0.4968, 0.2441], ["Pa", "4a", 0, 0.2128, 0.6898], ["S", "4a", 0, 0.053, 0.6539], ["S", "4a", 0, 0.286, 0.0665], ["S", "4a", 0, 0.3096, 0.3115], ["S", "4a", 0, 0.3601, 0.6968], ["S", "4a", 0, 0.494, 0.917]], "relaxed_in": "r²SCAN+rVV10", "starting_structure": "a calculated one from the Alexandria database"}, "values": {"filled_shells": {"Tl 6s": {"electrons_per_atom": 1.9, "centre_eV": -4.08, "lower_mark_eV": -5.8, "upper_mark_eV": -0.7}, "Tl 6p": {"electrons_per_atom": 0.9, "centre_eV": null, "lower_mark_eV": null, "upper_mark_eV": -1.0}, "In 5s": {"electrons_per_atom": 0.9, "centre_eV": -6.82, "lower_mark_eV": -13.1, "upper_mark_eV": -4.0}, "In 5p": {"electrons_per_atom": 1.5, "centre_eV": null, "lower_mark_eV": null, "upper_mark_eV": -2.4}, "Pa 6d": {"electrons_per_atom": 2.7, "centre_eV": null, "lower_mark_eV": null, "upper_mark_eV": -2.0}, "Pa 5f": {"electrons_per_atom": 1.6, "centre_eV": -2.13, "lower_mark_eV": -3.6, "upper_mark_eV": -1.1}, "S 3p": {"electrons_per_atom": 4.5, "centre_eV": -2.67, "lower_mark_eV": -4.9, "upper_mark_eV": -1.1}}, "shares_within_0.3_eV_of_the_valence_band_top_percent": {"S 3p": 58, "Tl 6s": 25, "Tl 6p": 7, "Pa 5f": 4, "Pa 6d": 2, "the rest": 3}, "shares_within_0.3_eV_of_the_conduction_band_bottom_percent": {"Pa 5f": 92, "S 3p": 3, "Pa 6d": 2, "Tl 6p": 1, "the rest": 1}, "shares_of_the_highest_filled_state_percent": {"S 3p": 54, "Tl 6s": 26, "Tl 6p": 7, "Pa 5f": 6, "Pa 6d": 3, "the rest": 4}, "shares_of_the_lowest_empty_state_percent": {"Pa 5f": 91, "Tl 6p": 5, "S 3p": 2, "the rest": 2}}, "ground_state": {"method": "r²SCAN+rVV10", "program": "our DFT code", "energy_above_hull_meV_per_atom": 41, "magnetic_order": "none"}, "notes_on_the_results": {"notes": ["Part of Tl 6p lies far down, among the s bands, which pull its lower mark down to −12.4 eV, and can pull its centre too, which comes out at −4.31 eV, so neither is given as a value.", "Part of In 5p lies far down, among the s bands, which pull its lower mark down to −12.8 eV, and can pull its centre too, which comes out at −6.25 eV, so neither is given as a value.", "Part of Pa 6d lies far down, among the s bands, which pull its lower mark down to −12.7 eV, and can pull its centre too, which comes out at −5.01 eV, so neither is given as a value.", "The remaining notes are on the crystal's structure and ground state.", "The crystal's relaxation moved far from the starting structure."]}, "run_times": {"this_property": ["Our DFT code, r²SCAN+rVV10 single point with density of states (18 atoms, 192 k-points, 784-point k-mesh for the density of states): 3.7 min on 16 vCPUs (Intel Xeon)."]}}